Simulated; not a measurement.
{"formula": "K6BrF5", "space_group": "C2/m", "property": "electric field gradients and quadrupole couplings", "method": {"name": "r²SCAN", "program": "dft", "known_error": "In our tests on 74 crystals, 83 quadrupole couplings of various elements lay typically 10% from the measured ones, and within 25% four times in five, though small ones can be far off."}, "notes": ["The gradients are for atoms at rest. Vzz is the tensor's principal value of largest size. A coupling is the size of eQVzz/h, for the isotope's tabulated quadrupole moment Q (Stone, IAEA, INDC(NDS)-0833, 2021). A site's number counts its element's sites in the structure's order.", "The remaining notes are on the crystal's structure and ground state.", "The gap of a halide in r²SCAN is typically 25 to 35% too narrow, by our tests."], "caution": "Some of these results are doubtful; see the notes after them.", "values": {"sites": {"K1": {"Vzz_1e21_V_per_m2": -1.91, "asymmetry": 0.53, "isotope": "39K", "quadrupole_coupling_size_MHz": 2.78, "highest_NQR_line_MHz": 1.45}, "K2": {"Vzz_1e21_V_per_m2": -2.05, "asymmetry": 0.12, "isotope": "39K", "quadrupole_coupling_size_MHz": 2.98, "highest_NQR_line_MHz": 1.5}, "Br": {"Vzz_1e21_V_per_m2": -0.68, "asymmetry": 0.12, "Vzz_axis": "at 53° to its shortest bond (to K)", "isotope": "79Br", "quadrupole_coupling_size_MHz": 5.1, "highest_NQR_line_MHz": 2.56}, "F1": {"Vzz_1e21_V_per_m2": 1.56, "asymmetry": 0.86}, "F2": {"Vzz_1e21_V_per_m2": 0.59, "asymmetry": 0.17}, "F3": {"Vzz_1e21_V_per_m2": 1.16, "asymmetry": 0.09}}}, "structure": {"cell": {"a": 6.871, "b": 11.816, "c": 6.814, "beta": 110.07}, "sites": [["K", "4i", 0.2701, 0, 0.7207], ["K", "8j", 0.2208, 0.3137, 0.7427], ["Br", "2a", 0, 0, 0], ["F", "2d", 0, 0.5, 0.5], ["F", "4g", 0, 0.3312, 0], ["F", "4h", 0, 0.1623, 0.5]], "relaxed_in": "r²SCAN", "starting_structure": "a calculated one from the Alexandria database"}, "ground_state": {"method": "r²SCAN", "program": "dft", "energy_above_hull_meV_per_atom": 63, "magnetic_order": "none"}, "notes_on_the_results": {"notes": ["By Löwdin's projections, Br's p orbital along the axis of Vzz holds 1.93 electrons, and the two across it 1.93 each on average. These counts move charge from anions to cations, so they compare only between sites with like neighbours, and to about 0.03 electron. In our tests an imbalance of under 0.2 electron followed the gradient poorly.", "Where the asymmetry is near 1, Vzz's sign and axis say little."]}, "run_times": {"this_property": ["r²SCAN single point with electric field gradients (12 atoms, 180 k-points): 8 s on 4 vCPUs (AMD EPYC).", "r²SCAN single point (12 atoms, 180 k-points): 10 s on 4 vCPUs (AMD EPYC).", "Together these used 72 vCPU-seconds."]}}